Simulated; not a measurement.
{"formula": "TiNi2Ga2", "space_group": "Pmmn", "property": "optical response and colour of a metal", "method": {"name": "r²SCAN", "program": "dft", "known_error": "In our tests on 21 metals, its reflectance near 633 nm missed the measured one by 4 percentage points in the median, but by 19 to 28 in copper, TiN and AuAl₂, and in an earlier test by 38 in VN."}, "notes": ["The spectrum is that of independent particles, without local fields or spin–orbit coupling. The free electrons' damping isn't calculated, but taken as 0.1 eV. The transitions between bands are smeared by 0.1 eV, and their lifetimes, which would smooth peaks and dips, are left out.", "A reflectance is a flat surface's at normal incidence, and the colour is that of its mirror reflection in daylight. They and ε are means over polarisations. The film is free-standing and has that mean ε, and the sunlight is AM1.5G. The sphere is far smaller than the wavelength, and a value for a range is a mean over photon energy. The dip is the lowest clear local minimum from 390 to 750 nm, and its place is only rough.", "The lowest plasmon is taken as the first energy at which ε₁ rises through zero with an ε₂ under 2, or under 5 if that zero is sharp. The strongest peak of energy loss can lie far higher. Over 8 eV ε₁ often grazes zero, so the plasmon can be many eV wide, and another zero could have counted. Its energy hasn't been tested against measurement."], "structure": {"origin_choice": 2, "cell": {"a": 4.034, "b": 4.06, "c": 8.547}, "sites": [["Ti", "2a", 0.25, 0.25, 0.1791], ["Ni", "2b", 0.25, 0.75, 0.3315], ["Ni", "2b", 0.25, 0.75, 0.9993], ["Ga", "2a", 0.25, 0.25, 0.5067], ["Ga", "2a", 0.25, 0.25, 0.8288]], "relaxed_in": "r²SCAN", "starting_structure": "a calculated one from the Alexandria database"}, "values": {"unscreened_plasma_energy_of_free_electrons_eV": 3.69, "least_unscreened_plasma_energy_over_polarisations_eV": 1.72, "polarisation_of_plasmon_and_onset": "along a", "lowest_plasmon_eV": 15.54, "interband_onset_eV": null, "reflectance_percent": {"450 nm": 53, "550 nm": 50, "633 nm": 49, "650 nm": 51}, "permittivity_at_633_nm": {"ε1": 2.7, "ε2": 19}, "dip_in_reflectance": {"wavelength_nm": 600, "reflectance_percent": 47}, "interband_ε2": {"0.5 eV": 35, "0.75 eV": 36, "1 eV": 31, "1.25 eV": 24, "1.5 eV": 27, "2 eV": 18, "3 eV": 20, "5 eV": 10}, "colour_CIELAB": {"L*": 76, "a*": 0, "b*": -3, "C*": 3}, "sunlight_absorbed_by_an_opaque_piece_percent": 45, "daylight_through_a_10_nm_film_percent": 23, "width_of_hyperbolic_range_eV": 0.0, "absorption_of_a_small_sphere_in_water_um2_per_um3": {"400 to 700 nm": 11, "700 to 1350 nm": 5.2}, "mean_interband_ε2_from_800_to_2500_nm": 31}, "ground_state": {"method": "r²SCAN", "program": "dft", "energy_above_hull_meV_per_atom": 65, "magnetic_order": "none"}, "notes_on_the_results": {"notes": ["The free electrons' plasma energy is 3.69 eV (4.6 along a, 4.1 along b and 1.7 along c). The plasmon is given for light polarised along a, where the crystal conducts best. That polarisation's ε₁ first rises through zero at 1.30 eV, but with an ε₂ of 16 that is too damped to count as a plasmon. The lowest zero that is sharp, or has little loss, is the plasmon at 15.54 eV.", "Up to 8 eV, the mean ε₂ of the transitions between bands has a local peak of 23 at 2.8 eV. For light polarised along a, the ε₂ of the transitions between bands is already over 1 at 0.3 eV, the lowest energy that is looked at, so no onset is given. A clear window, in which it stays under 1 just above the plasmon, is looked for only where the plasmon lies under 5 eV.", "At 633 nm, by axis, ε is 3.1 + 14i along a, 8.5 + 14i along b and −3.4 + 28i along c. Depending on the polarisation, it reflects 45% along a, 43% along b and 61% along c, a contrast of 18 points.", "The absorption of a small sphere of it in water has no strong, clear peak between 0.5 and 5 eV, but rises to 53 μm² per μm³ by 5 eV. The sphere's plasmon needs ε₁ near −3.5 and a small ε₂.", "From 0.3 eV, the lowest energy that is looked at, to 1.36 eV, ε₁ is negative for one polarisation and positive for another, and that is the widest of several such stretches. But to count as hyperbolic it has to be larger in size than ε₂ in both, and no such range is 0.05 eV wide. Within that stretch it comes nearest at 0.45 eV, where ε is −61 + 63i along a, −36 + 49i along b and 31 + 31i along c."]}, "run_times": {"this_property": ["r²SCAN single point with independent-particle optics (10 atoms, 448 k-points, 224-point k-mesh for the optics, 150 bands, k·p interpolation between the k-points): 2.2 min on 4 vCPUs (AMD EPYC)."]}}